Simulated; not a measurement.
{"formula": "Cs2PbPdCl6", "space_group": "Fm-3m", "property": "orbital make-up of the electronic states", "method": {"name": "r²SCAN+rVV10, with Löwdin's projections of the states", "program": "our DFT code", "known_error": "In our tests on 61 crystals, our DFT code and VASP agreed within 0.05 eV on a centre and 1 point on a share nine times in ten, but another choice of orbitals often changes a share by 10 to 60% of itself, and typically moves a centre by 0.1 eV, or by 0.3 for an early metal's d and 0.7 for a metal's p."}, "notes": ["Our DFT code projects the states on free atoms' orbitals, made orthogonal by Löwdin's method, and our own script averages over energy, so counts and shares are approximate.", "A shell's centre is the mean energy of the middle 80% of its filled states, over all its element's atoms, and its marks are the means around their 10% and 90% points. Its count includes its share of the bonds, so a formally empty shell has one too.", "Energies are from the valence-band top, and states are counted down to −12 eV, or −17 for Cs 5p, Pb 6s, Pb 6p and Cl 3p. A shell may have gaps between its marks, so its centre is a mean and needn't be a level. Weight in a distant band can pull a mark far out, and the centre too.", "The shares of the highest filled and the lowest empty state are means over any states that are degenerate with them. Those within 0.3 eV can differ, since a flatter band nearby can outweigh that state.", "The rest of the states lies in shells that aren't named, such as most elements' outer s, or in no orbital, as between the atoms. Most metals' empty p shells aren't projected on, so their neighbours' counts and shares take in part of that weight.", "The empty d shell of Cs isn't projected on, so the other atoms' shares take in part of that weight.", "These states are calculated without spin–orbit coupling, which would split Cs 5p and Pb 6p.", "The remaining notes are on the crystal's structure and ground state.", "Without a U, the gap in r²SCAN+rVV10 of a compound with moments on an open d shell can be several times too narrow.", "r²SCAN+rVV10 can choose the wrong magnetic order, or give one to a crystal that really has none."], "structure": {"cell": {"a": 10.586}, "sites": [["Cs", "8c", 0.25, 0.25, 0.25], ["Pb", "4a", 0, 0, 0], ["Pd", "4b", 0.5, 0.5, 0.5], ["Cl", "24e", 0.2636, 0, 0]], "relaxed_in": "r²SCAN+rVV10", "starting_structure": "a calculated one from the Open Quantum Materials Database"}, "values": {"filled_shells": {"Cs 5p": {"electrons_per_atom": 6.0, "centre_eV": -7.65, "lower_mark_eV": -7.7, "upper_mark_eV": -7.5}, "Pb 6s": {"electrons_per_atom": 1.9, "centre_eV": -7.0, "lower_mark_eV": -9.6, "upper_mark_eV": -1.7}, "Pb 6p": {"electrons_per_atom": 1.4, "centre_eV": null, "lower_mark_eV": null, "upper_mark_eV": -1.6}, "Pd 4d": {"electrons_per_atom": 8.6, "centre_eV": -2.69, "lower_mark_eV": -4.8, "upper_mark_eV": -1.1}, "Cl 3p": {"electrons_per_atom": 5.6, "centre_eV": -2.94, "lower_mark_eV": -4.8, "upper_mark_eV": -1.7}}, "shares_within_0.3_eV_of_the_valence_band_top_percent": {"Cl 3p": 51, "Pd 4d": 30, "Pb 6s": 9, "Pb 6p": 5, "the rest": 5}, "shares_within_0.3_eV_of_the_conduction_band_bottom_percent": {"Pd 4d": 55, "Cl 3p": 30, "Pb 6p": 7, "Pb 6s": 1, "the rest": 6}, "shares_of_the_highest_filled_state_percent": {"Cl 3p": 56, "Pd 4d": 25, "Pb 6s": 13, "Pb 6p": 4, "the rest": 3}, "shares_of_the_lowest_empty_state_percent": {"Pd 4d": 58, "Cl 3p": 27, "Pb 6p": 9, "the rest": 6}}, "ground_state": {"method": "r²SCAN+rVV10", "program": "our DFT code", "energy_above_hull_meV_per_atom": 24, "magnetic_order": "antiferromagnetic"}, "notes_on_the_results": {"notes": ["Part of Pb 6p lies far down, among the s bands, which pull its lower mark down to −15.3 eV, and can pull its centre too, which comes out at −6.21 eV, so neither is given as a value.", "The highest energy at which Cs 5p holds most of the states is −7.54 eV, and the next band begins 2.15 eV above that."]}, "run_times": {"this_property": ["Our DFT code, r²SCAN+rVV10 single point with density of states (20 atoms, 5×5×5 k-mesh, 9×9×9 k-mesh for the density of states, spin-polarised): 2.3 min on 16 vCPUs (Intel Xeon)."]}}